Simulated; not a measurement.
{"formula": "CaY4", "space_group": "I4/m", "property": "altermagnetism and spin splitting", "method": {"name": "r²SCAN", "program": "dft", "known_error": "Its classing of a given order agreed with a second analysis for all 137 antiferromagnets in our tests, so it is as sure as the calculated order and structure."}, "notes": ["The remaining notes are on the crystal's structure and ground state.", "r²SCAN can give a metal moments that are too large, or that the real one lacks, and can choose the wrong order."], "values": {"is_altermagnet": false, "largest_spin_moment_within_a_sphere_μB": 0.35}, "structure": {"cell": {"a": 8.046, "c": 5.416}, "sites": [["Ca", "2a", 0, 0, 0], ["Y", "8h", 0.1925, 0.4015, 0]], "relaxed_in": "r²SCAN", "starting_structure": "a calculated one from the Alexandria database"}, "ground_state": {"method": "r²SCAN", "program": "dft", "energy_above_hull_meV_per_atom": 119, "magnetic_order": "antiferromagnetic"}, "notes_on_the_results": {"notes": ["In the calculated order, spins are parallel out to 3.66 Å, and opposed in all of the Y–Y pairs at 3.67 Å and in all at 3.76 Å. The real crystal's pattern can be another.", "It isn't an altermagnet, since a translation takes one spin's atoms to the other's, which makes the two spins' bands the same at every k-point. None of the orders that were searched is one."]}}